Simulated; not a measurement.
{"formula": "BaSn3Te4", "space_group": "Cmmm", "property": "band gap under pressure", "method": {"name": "r²SCAN+rVV10, from cells of slightly less and more volume with the shape and atoms relaxed, at 0 K", "program": "dft", "known_error": "In our tests of r²SCAN on nine mostly stiff crystals without moments, the gap's dE/d ln V was on average 1.0 eV from the measured one and its dE/dP 7 meV per GPa, though a soft crystal's error per GPa can be many times that."}, "notes": ["The remaining notes are on the crystal's structure and ground state.", "The ground state's two gaps alone don't show whether spin–orbit coupling has inverted the bands.", "With spin–orbit coupling a gap in r²SCAN+rVV10 is usually too narrow, unless the bands are inverted, so it needn't be nearer the real one than the gap without."], "caution": "Some of these results are doubtful; see the notes after them.", "structure": {"cell": {"a": 9.276, "b": 13.056, "c": 4.595}, "sites": [["Ba", "2a", 0, 0, 0], ["Sn", "2b", 0.5, 0, 0], ["Sn", "4f", 0.25, 0.25, 0.5], ["Te", "4h", 0.2671, 0, 0.5], ["Te", "4i", 0, 0.2589, 0]], "relaxed_in": "r²SCAN+rVV10", "starting_structure": "a calculated one from the Alexandria database"}, "values": {"gap_slope_with_pressure_meV_per_GPa": -72.1, "gap_slope_with_log_volume_eV": 3.0, "least_direct_gap_slope_with_log_volume_eV": 2.43, "hydrostatic_bulk_modulus_GPa": 41.7}, "ground_state": {"method": "r²SCAN+rVV10", "program": "dft", "energy_above_hull_meV_per_atom": 63, "band_gap_eV": 0.44, "band_gap_with_spin_orbit_eV": 0.22, "magnetic_order": "none"}, "notes_on_the_results": {"notes": ["With 2% less and more volume (steps of 0.02 in ln V), and the shape and atoms relaxed, the pressure changes by +0.87 and −0.80 GPa, which is a bulk modulus of 41.7 GPa. Each 1% of volume changes a by 0.30%, b by 0.34% and c by 0.36%.", "The r²SCAN+rVV10 gap changes by −61 meV when squeezed and by +59 meV when stretched, so dE/d ln V is 3.00 eV and dE/dP is −72.1 meV per GPa.", "The least direct gap changes by −52 meV when squeezed and by +46 meV when stretched, so its dE/d ln V is 2.43 eV and its dE/dP is −58.3 meV per GPa.", "Spin–orbit coupling may invert the bands, and these values, which leave it out, could then be far off.", "The remaining notes are on the crystal's structure and ground state.", "In r²SCAN+rVV10, a gap as narrow as this crystal's is often half the real one, or less."]}, "run_times": {"this_property": ["r²SCAN+rVV10 relaxation in a fixed cell, 6 runs (8 atoms, 128 k-points): from 6 s (1 step) to 11 s (3 steps) on 16 vCPUs (Intel Xeon), summing to 52 s.", "r²SCAN+rVV10 single point with band energies, 3 runs (8 atoms, 105 k-points, bands at 31 k-points): 21 to 28 s each on 4 vCPUs (Intel Xeon), summing to 71 s.", "Together these used 19 vCPU-minutes."]}}